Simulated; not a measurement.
{"material": "TiCu₂Al on N-terminated diamond(111)", "family": "contacts to diamond", "design": {"semiconductor": "diamond", "face": "(111)", "contact": "TiCu2Al", "termination": "N"}, "name": "TiCu₂Al on N-terminated diamond(111)", "semiconductor": "diamond", "semiconductor_face": "(111)", "contact": "TiCu2Al", "contact_structure": "relaxed from COD 1541231", "contact_space_group": "Fm-3m", "spin": "none, so any magnetic order is left out", "terminating_element": "N", "segregated_element": null, "method": "Periodic cells of alternating semiconductor and contact, each with two interfaces and its own orientation of the contact, which takes the strain. The learned potential PET-MAD chose each cell's endings and arrangement. Our DFT code then relaxed all but the semiconductor's middle in r²SCAN (PAW, 480 eV). A barrier joins r²SCAN's Fermi level to the bulk's HSE06 band edges through the electrostatic potential in that middle, with spin–orbit coupling in the valence edge. It and the interface energy are means of the cell's two interfaces. The interface energy is against the bulk semiconductor and the strained contact, whose strain energy is the learned potential's, at the chemical potentials given, which are in the middle of any range that is left free, and against the pure element for any added atoms. That with no reservoir has each cell at the potentials that favour it least, of those that the two crystals allow. A relaxation has settled once its forces are under 0.12 eV/Å and the next step promises under 0.03 eV, or once they are under 0.35 eV/Å and two steps have gained under 0.03 eV.", "check_against_measurements": {"summary": "This method failed its comparison with measurements on such contacts. Against published hole barriers of 38 contacts on bare or terminated diamond, it was 0.62 eV off (root mean square), and 0.31 eV too high on average. The difference between two contacts or terminations was 0.66 eV off, which ties with the 0.67 eV of predicting none. Compounds and interface energies are unchecked. That comparison came before terminated faces were made to keep their order, and a rerun of most of those cases was no better. The calculated gap is 5.30 eV, against a measured 5.47 (as quoted by Baumann and Nemanich, Journal of Applied Physics 83, 2072, 1998). So these values are this method's, and aren't known to be a real contact's.", "properties": {}}, "notes": ["with one cell, the barrier is that of the arrangement found, and another search could give a different one", "every interface is clean and at 0 K; the search lets the outer 3 to 4 Å of each crystal mix, which for a reactive metal can take up most or all of the contact, as that may be only 11 Å thick", "the search is short and can miss the lowest arrangement, and the barriers have no image lowering or band bending", "the k-mesh is shifted to leave out the zone's centre, so states at a band's very edge aren't sampled; a negative barrier means that the Fermi level lies in the band, and its size is rough", "VASP supplied the band edges' small steps from the k-mesh to the true extrema, and the spin–orbit shift", "each face has one terminating atom for each of its outer atoms, and the search favoured arrangements that keep that layer on it under the contact"], "electron_barrier_eV": 3.27, "hole_barrier_eV": 2.03, "hse06_band_gap_eV": 5.3, "interface_energy_J_per_m2": 2.16, "interface_energy_with_no_reservoir_J_per_m2": 2.36, "values_are": "means over the cells", "cells_without_a_result": 0, "barrier_standard_error_eV": 0.32, "barrier_standard_error_is": "from the difference between a cell's two interfaces", "chemical_potentials_against_the_elements_eV": {"C": 0.0, "Ti": -0.46, "Cu": -0.23, "Al": -0.46}, "cells": [{"contact_face": "(100)", "contact_strains_percent": [3.1, -0.8], "area_angstrom2": 54.9, "formula": "C180Al15Cu24N20Ti15", "electron_barrier_eV": 3.27, "hole_barrier_eV": 2.03, "interface_energy_J_per_m2": 2.16, "rough_electron_barriers_at_the_semiconductors_upper_and_lower_faces_from_the_field_in_its_middle_eV": [2.95, 3.59], "k_mesh": [6, 2, 1], "largest_force_eV_per_angstrom": 0.306, "relaxation_settled": true, "thickest_mixed_layer_angstrom": 0.0, "contact_atoms": 54, "contact_atoms_over_3.6_angstrom_from_the_semiconductors": 42, "structure_from_the_learned_potential": {"lattice_angstrom": [[0.0, 4.361, 0.0], [-12.589, 0.0, 0.0], [-0.556, -0.177, 34.247]], "species": ["Ti", "Al", "Al", "Ti", "Ti", "Al", "Cu", "Cu", "Cu", "Cu", "Cu", "Cu", "Ti", "Ti", "Al", "Al", "Ti", "Al", "N", "N", "N", "N", "N", "N", "N", "N", "N", "N", "C", "C", "C", "C", "C", "C", "C", "C", "C", "C", "C", "C", "C", "C", "C", "C", "C", "C", "C", "C", "C", "C", "C", "C", "C", "C", "C", "C", "C", "C", "C", "C", "C", "C", "C", "C", "C", "C", "C", "C", "C", "C", "C", "C", "C", "C", "C", "C", "C", "C", "C", "C", "C", "C", "C", "C", "C", "C", "C", "C", "C", "C", "C", "C", "C", "C", "C", "C", "C", "C", "C", "C", "C", "C", "C", "C", "C", "C", "C", "C", "C", "C", "C", "C", "C", "C", "C", "C", "C", "C", "C", "C", "C", "C", "C", "C", "C", "C", "C", "C", "C", "C", "C", "C", "C", "C", "C", "C", "C", "C", "C", "C", "C", "C", "C", "C", "C", "C", "C", "C", "C", "C", "C", "C", "C", "C", "C", "C", "C", "C", "C", "C", "C", "C", "C", "C", "C", "C", "C", "C", "C", "C", "C", "C", "C", "C", "C", "C", "C", "C", "C", "C", "C", "C", "C", "C", "C", "C", "C", "C", "C", "C", "C", "C", "C", "C", "C", "C", "C", "C", "C", "C", "C", "C", "C", "C", "C", "C", "C", "C", "N", "N", "N", "N", "N", "N", "N", "N", "N", "N", "Al", "Ti", "Ti", "Al", "Ti", "Al", "Cu", "Cu", "Cu", "Cu", "Cu", "Cu", "Al", "Ti", "Al", "Ti", "Ti", "Al", "Cu", "Cu", "Cu", "Cu", "Cu", "Cu", "Ti", "Ti", "Ti", "Al", "Al", "Al", "Cu", "Cu", "Cu", "Cu", "Cu", "Cu"], "cartesian_positions_angstrom": [[-5.698, 1.898, -14.299], [-3.615, 3.891, -14.31], [-7.816, 4.203, -14.243], [-1.483, 1.894, -14.215], [-9.896, 2.024, -14.128], [-11.996, 4.202, -14.164], [-3.628, 1.608, -12.984], [-5.718, 4.102, -12.986], [-1.552, 4.091, -12.934], [-7.701, 2.08, -12.897], [-9.902, 4.204, -12.808], [-12.01, 2.092, -12.796], [-3.709, 3.654, -11.145], [-7.737, 4.293, -11.09], [-9.492, 2.218, -11.074], [-5.374, 1.505, -11.07], [-12.18, 4.308, -11.046], [-2.045, 1.486, -11.034], [-3.733, 0.759, -10.056], [-5.031, 2.966, -10.036], [-2.407, 2.945, -10.007], [-7.931, 2.933, -9.96], [-6.577, 0.717, -9.95], [-0.834, 0.676, -9.923], [-9.329, 0.741, -9.827], [-10.712, 0.631, -9.796], [-10.739, 2.808, -9.76], [-12.093, 2.898, -9.764], [-5.055, 2.923, -8.606], [-3.759, 0.748, -8.592], [-2.472, 2.918, -8.576], [-6.361, 0.728, -8.549], [-7.657, 2.89, -8.545], [-1.154, 0.713, -8.518], [-8.9, 0.739, -8.418], [-12.518, 2.899, -8.393], [-10.177, 2.891, -8.356], [-11.226, 0.699, -8.36], [-6.343, 3.631, -8.05], [-5.054, 1.46, -8.06], [-2.479, 1.455, -8.049], [-3.771, 3.642, -8.052], [-1.217, 3.623, -7.992], [-7.612, 1.448, -7.988], [-8.877, 3.63, -7.949], [-12.525, 1.439, -7.928], [-10.081, 1.456, -7.799], [-11.328, 3.635, -7.787], [-5.035, 1.447, -6.494], [-6.313, 3.624, -6.478], [-3.77, 3.639, -6.493], [-2.506, 1.452, -6.48], [-1.249, 3.63, -6.434], [-7.567, 1.455, -6.434], [-8.83, 3.628, -6.395], [-12.568, 1.443, -6.384], [-10.07, 1.458, -6.323], [-11.333, 3.638, -6.312], [-5.038, 4.354, -5.973], [-3.777, 2.182, -5.975], [-6.291, 2.174, -5.952], [-2.517, -0.0, -5.951], [-7.559, 4.359, -5.921], [-1.259, 2.176, -5.924], [-8.811, 2.18, -5.87], [-0.007, 4.358, -5.861], [-10.071, 4.361, -5.841], [-11.327, 2.179, -5.833], [-5.033, 4.359, -4.405], [-3.78, 2.181, -4.405], [-6.287, 2.176, -4.393], [-2.521, -0.004, -4.392], [-7.55, -0.002, -4.371], [-1.261, 2.18, -4.378], [-0.013, 0.002, -4.34], [-8.8, 2.184, -4.349], [-10.062, 4.357, -4.333], [-11.332, 2.176, -4.326], [-3.776, 0.727, -3.88], [-5.036, 2.907, -3.877], [-1.271, 0.73, -3.854], [-2.52, 2.902, -3.873], [-11.331, 0.722, -3.828], [-0.007, 2.904, -3.84], [-8.804, 0.729, -3.84], [-10.064, 2.905, -3.828], [-6.289, 0.723, -3.872], [-7.542, 2.905, -3.857], [-3.777, 0.727, -2.313], [-5.036, 2.907, -2.313], [-1.259, 0.727, -2.313], [-2.518, 2.907, -2.313], [-11.33, 0.727, -2.313], [0.0, 2.907, -2.313], [-8.812, 0.727, -2.313], [-10.071, 2.907, -2.313], [-6.294, 0.727, -2.313], [-7.553, 2.907, -2.313], [-2.518, 1.454, -1.799], [-3.777, 3.634, -1.799], [0.0, 1.454, -1.799], [-1.259, 3.634, -1.799], [-10.071, 1.454, -1.799], [-11.33, 3.634, -1.799], [-7.553, 1.454, -1.799], [-8.812, 3.634, -1.799], [-5.036, 1.454, -1.799], [-6.294, 3.634, -1.799], [-2.518, 1.454, -0.257], [-3.777, 3.634, -0.257], [0.0, 1.454, -0.257], [-1.259, 3.634, -0.257], [-10.071, 1.454, -0.257], [-11.33, 3.634, -0.257], [-7.553, 1.454, -0.257], [-8.812, 3.634, -0.257], [-5.036, 1.454, -0.257], [-6.294, 3.634, -0.257], [-1.259, 2.18, 0.257], [-2.518, 4.361, 0.257], [-11.33, 2.18, 0.257], [0.0, 4.361, 0.257], [-8.812, 2.18, 0.257], [-10.071, 4.361, 0.257], [-6.294, 2.18, 0.257], [-7.553, 4.361, 0.257], [-3.777, 2.18, 0.257], [-5.036, 4.361, 0.257], [-1.259, 2.18, 1.799], [-2.518, 4.361, 1.799], [-11.33, 2.18, 1.799], [0.0, 4.361, 1.799], [-8.812, 2.18, 1.799], [-10.071, 4.361, 1.799], [-6.294, 2.18, 1.799], [-7.553, 4.361, 1.799], [-3.777, 2.18, 1.799], [-5.036, 4.361, 1.799], [0.0, 2.907, 2.313], [-1.259, 0.727, 2.313], [-10.071, 2.907, 2.313], [-11.33, 0.727, 2.313], [-7.553, 2.907, 2.313], [-8.812, 0.727, 2.313], [-5.036, 2.907, 2.313], [-6.294, 0.727, 2.313], [-2.518, 2.907, 2.313], [-3.777, 0.727, 2.313], [0.005, 2.91, 3.855], [-1.254, 0.729, 3.849], [-10.072, 2.908, 3.859], [-11.33, 0.731, 3.858], [-7.56, 2.913, 3.862], [-8.814, 0.731, 3.859], [-5.041, 2.902, 3.85], [-6.304, 0.724, 3.858], [-2.517, 2.908, 3.843], [-3.78, 0.726, 3.844], [-3.782, 3.633, 4.345], [-2.515, 1.454, 4.344], [-5.044, 1.444, 4.361], [-7.562, 1.46, 4.377], [-11.323, 3.642, 4.373], [-6.297, 3.629, 4.376], [-10.067, 1.457, 4.377], [-8.823, 3.642, 4.382], [-1.255, 3.631, 4.356], [-12.585, 1.456, 4.372], [-3.779, 3.627, 5.868], [-2.514, 1.445, 5.866], [-5.036, 1.442, 5.898], [-1.264, 3.623, 5.893], [-11.326, 3.64, 5.916], [-0.004, 1.45, 5.915], [-6.298, 3.63, 5.924], [-7.561, 1.464, 5.924], [-10.061, 1.475, 5.926], [-8.817, 3.654, 5.936], [-3.764, 2.178, 6.367], [-2.529, 4.358, 6.375], [-1.271, 2.162, 6.413], [-11.322, 2.191, 6.416], [-7.561, 0.017, 6.436], [-5.027, 4.34, 6.413], [-12.594, 4.341, 6.418], [-6.293, 2.158, 6.428], [-10.077, 0.032, 6.457], [-8.81, 2.216, 6.47], [-3.757, 2.182, 7.874], [-2.537, 4.364, 7.888], [-11.33, 2.198, 7.93], [-7.549, 0.016, 7.962], [-1.283, 2.15, 7.971], [-5.018, 4.325, 7.969], [-0.021, 4.323, 7.97], [-6.274, 2.145, 7.982], [-10.087, 0.06, 8.037], [-8.808, 2.242, 8.055], [-3.777, 0.775, 8.416], [-2.522, 2.958, 8.434], [-4.986, 2.799, 8.447], [-0.004, 2.799, 8.46], [-1.302, 0.618, 8.462], [-11.386, 0.783, 8.465], [-6.282, 0.623, 8.492], [-7.492, 2.957, 8.498], [-8.812, 0.813, 8.56], [-10.099, 2.996, 8.575], [-3.855, 1.173, 9.873], [-11.661, 1.098, 9.89], [-4.794, 2.308, 9.911], [-2.445, 3.345, 9.909], [-12.562, 2.259, 9.914], [-7.206, 3.246, 9.933], [-1.442, 0.127, 9.934], [-6.268, 0.115, 9.968], [-8.774, 0.955, 10.014], [-10.207, 3.188, 10.072], [-1.986, 1.724, 10.96], [-12.162, 3.852, 10.975], [-4.254, 3.92, 10.988], [-6.461, 1.76, 11.052], [-8.669, 3.889, 11.111], [-10.274, 1.645, 11.131], [-4.148, 1.7, 12.719], [-2.042, 3.912, 12.737], [-12.549, 1.761, 12.757], [-6.306, 3.907, 12.816], [-8.313, 1.707, 12.864], [-10.48, 4.054, 12.92], [-4.156, 3.878, 14.079], [-2.059, 1.734, 14.073], [-12.582, 3.948, 14.13], [-6.219, 1.734, 14.135], [-10.461, 1.85, 14.158], [-8.357, 3.925, 14.202], [-2.062, 3.919, 15.574], [-10.486, 4.037, 15.612], [-6.258, 3.915, 15.608], [-4.122, 1.638, 15.603], [-12.565, 1.771, 15.618], [-8.344, 1.759, 15.638], [-12.559, 3.967, 17.096], [-8.386, 3.964, 17.091], [-4.144, 3.808, 17.042], [-2.04, 1.726, 17.072], [-10.469, 1.827, 17.097], [-6.247, 1.721, 17.058], [-12.524, 1.81, 18.568], [-8.384, 1.809, 18.526], [-4.128, 1.566, 18.501], [-2.054, 3.908, 18.558], [-10.483, 4.02, 18.612], [-6.268, 3.908, 18.503]]}, "structure_relaxed_in_r2scan": {"lattice_angstrom": [[0.0, 4.361, 0.0], [-12.589, 0.0, 0.0], [-0.56, -0.123, 34.212]], "species": ["Ti", "Al", "Al", "Ti", "Ti", "Al", "Cu", "Cu", "Cu", "Cu", "Cu", "Cu", "Ti", "Ti", "Al", "Al", "Ti", "Al", "N", "N", "N", "N", "N", "N", "N", "N", "N", "N", "C", "C", "C", "C", "C", "C", "C", "C", "C", "C", "C", "C", "C", "C", "C", "C", "C", "C", "C", "C", "C", "C", "C", "C", "C", "C", "C", "C", "C", "C", "C", "C", "C", "C", "C", "C", "C", "C", "C", "C", "C", "C", "C", "C", "C", "C", "C", "C", "C", "C", "C", "C", "C", "C", "C", "C", "C", "C", "C", "C", "C", "C", "C", "C", "C", "C", "C", "C", "C", "C", "C", "C", "C", "C", "C", "C", "C", "C", "C", "C", "C", "C", "C", "C", "C", "C", "C", "C", "C", "C", "C", "C", "C", "C", "C", "C", "C", "C", "C", "C", "C", "C", "C", "C", "C", "C", "C", "C", "C", "C", "C", "C", "C", "C", "C", "C", "C", "C", "C", "C", "C", "C", "C", "C", "C", "C", "C", "C", "C", "C", "C", "C", "C", "C", "C", "C", "C", "C", "C", "C", "C", "C", "C", "C", "C", "C", "C", "C", "C", "C", "C", "C", "C", "C", "C", "C", "C", "C", "C", "C", "C", "C", "C", "C", "C", "C", "C", "C", "C", "C", "C", "C", "C", "C", "C", "C", "C", "C", "C", "C", "N", "N", "N", "N", "N", "N", "N", "N", "N", "N", "Al", "Ti", "Ti", "Al", "Ti", "Al", "Cu", "Cu", "Cu", "Cu", "Cu", "Cu", "Al", "Ti", "Al", "Ti", "Ti", "Al", "Cu", "Cu", "Cu", "Cu", "Cu", "Cu", "Ti", "Ti", "Ti", "Al", "Al", "Al", "Cu", "Cu", "Cu", "Cu", "Cu", "Cu"], "cartesian_positions_angstrom": [[-5.671, 1.873, -14.227], [-3.592, 3.863, -14.303], [-7.798, 4.192, -14.218], [-1.467, 1.872, -14.161], [-9.865, 2.009, -14.066], [-11.975, 4.201, -14.138], [-3.596, 1.572, -12.971], [-5.699, 4.076, -12.957], [-1.531, 4.058, -12.899], [-7.688, 2.085, -12.869], [-9.884, 4.183, -12.776], [-11.988, 2.113, -12.765], [-3.705, 3.623, -11.132], [-7.708, 4.302, -11.073], [-9.473, 2.221, -11.044], [-5.342, 1.496, -11.056], [-12.156, 4.369, -11.014], [-2.058, 1.484, -11.018], [-3.721, 0.781, -10.078], [-5.032, 2.982, -10.038], [-2.38, 2.97, -10.012], [-7.892, 2.914, -9.985], [-6.564, 0.732, -9.943], [-0.846, 0.682, -9.922], [-9.298, 0.75, -9.838], [-10.736, 0.663, -9.794], [-10.721, 2.808, -9.777], [-12.089, 2.9, -9.794], [-5.055, 2.92, -8.602], [-3.752, 0.743, -8.606], [-2.468, 2.918, -8.579], [-6.35, 0.727, -8.545], [-7.654, 2.892, -8.551], [-1.158, 0.718, -8.524], [-8.89, 0.735, -8.425], [-12.514, 2.906, -8.402], [-10.174, 2.89, -8.373], [-11.227, 0.71, -8.374], [-6.34, 3.625, -8.05], [-5.043, 1.46, -8.065], [-2.476, 1.457, -8.054], [-3.767, 3.642, -8.056], [-1.216, 3.627, -7.996], [-7.605, 1.455, -7.992], [-8.876, 3.628, -7.964], [-12.526, 1.447, -7.936], [-10.074, 1.459, -7.808], [-11.321, 3.641, -7.805], [-5.035, 1.446, -6.496], [-6.314, 3.626, -6.482], [-3.774, 3.64, -6.493], [-2.51, 1.451, -6.484], [-1.253, 3.63, -6.436], [-7.568, 1.454, -6.437], [-8.831, 3.628, -6.408], [-12.572, 1.442, -6.393], [-10.069, 1.461, -6.326], [-11.33, 3.642, -6.328], [-5.042, 4.355, -5.972], [-3.778, 2.183, -5.975], [-6.292, 2.176, -5.955], [-2.518, 0.002, -5.951], [-7.561, 4.356, -5.93], [-1.259, 2.174, -5.927], [-8.807, 2.184, -5.871], [-0.006, 4.356, -5.871], [-10.068, 4.363, -5.842], [-11.334, 2.182, -5.841], [-5.042, 4.356, -4.404], [-3.776, 2.173, -4.406], [-6.292, 2.182, -4.393], [-2.521, 0.0, -4.389], [-7.552, -0.0, -4.377], [-1.268, 2.18, -4.376], [-0.008, 0.001, -4.347], [-8.805, 2.183, -4.346], [-10.063, 4.358, -4.33], [-11.333, 2.178, -4.33], [-3.784, 0.72, -3.878], [-5.03, 2.902, -3.879], [-1.264, 0.728, -3.855], [-2.527, 2.906, -3.871], [-11.331, 0.725, -3.831], [-0.009, 2.905, -3.843], [-8.804, 0.729, -3.84], [-10.068, 2.906, -3.829], [-6.293, 0.728, -3.872], [-7.548, 2.908, -3.856], [-3.777, 0.727, -2.313], [-5.036, 2.907, -2.313], [-1.259, 0.727, -2.313], [-2.518, 2.907, -2.313], [-11.33, 0.727, -2.313], [0.0, 2.907, -2.313], [-8.812, 0.727, -2.313], [-10.071, 2.907, -2.313], [-6.294, 0.727, -2.313], [-7.553, 2.907, -2.313], [-2.518, 1.454, -1.799], [-3.777, 3.634, -1.799], [0.0, 1.454, -1.799], [-1.259, 3.634, -1.799], [-10.071, 1.454, -1.799], [-11.33, 3.634, -1.799], [-7.553, 1.454, -1.799], [-8.812, 3.634, -1.799], [-5.036, 1.454, -1.799], [-6.294, 3.634, -1.799], [-2.518, 1.454, -0.257], [-3.777, 3.634, -0.257], [0.0, 1.454, -0.257], [-1.259, 3.634, -0.257], [-10.071, 1.454, -0.257], [-11.33, 3.634, -0.257], [-7.553, 1.454, -0.257], [-8.812, 3.634, -0.257], [-5.036, 1.454, -0.257], [-6.294, 3.634, -0.257], [-1.259, 2.18, 0.257], [-2.518, 4.361, 0.257], [-11.33, 2.18, 0.257], [0.0, 4.361, 0.257], [-8.812, 2.18, 0.257], [-10.071, 4.361, 0.257], [-6.294, 2.18, 0.257], [-7.553, 4.361, 0.257], [-3.777, 2.18, 0.257], [-5.036, 4.361, 0.257], [-1.259, 2.18, 1.799], [-2.518, 4.361, 1.799], [-11.33, 2.18, 1.799], [0.0, 4.361, 1.799], [-8.812, 2.18, 1.799], [-10.071, 4.361, 1.799], [-6.294, 2.18, 1.799], [-7.553, 4.361, 1.799], [-3.777, 2.18, 1.799], [-5.036, 4.361, 1.799], [0.0, 2.907, 2.313], [-1.259, 0.727, 2.313], [-10.071, 2.907, 2.313], [-11.33, 0.727, 2.313], [-7.553, 2.907, 2.313], [-8.812, 0.727, 2.313], [-5.036, 2.907, 2.313], [-6.294, 0.727, 2.313], [-2.518, 2.907, 2.313], [-3.777, 0.727, 2.313], [0.006, 2.908, 3.855], [-1.252, 0.724, 3.851], [-10.069, 2.912, 3.86], [-11.325, 0.731, 3.857], [-7.557, 2.912, 3.863], [-8.809, 0.732, 3.862], [-5.041, 2.901, 3.85], [-6.299, 0.724, 3.86], [-2.517, 2.902, 3.843], [-3.781, 0.72, 3.846], [-3.781, 3.626, 4.35], [-2.516, 1.448, 4.348], [-5.04, 1.446, 4.368], [-7.555, 1.462, 4.381], [-11.324, 3.642, 4.372], [-6.295, 3.629, 4.378], [-10.063, 1.46, 4.377], [-8.817, 3.642, 4.383], [-1.257, 3.626, 4.36], [-12.583, 1.454, 4.373], [-3.776, 3.626, 5.875], [-2.516, 1.447, 5.872], [-5.035, 1.439, 5.91], [-1.266, 3.625, 5.9], [-11.326, 3.64, 5.913], [-0.004, 1.446, 5.918], [-6.295, 3.623, 5.926], [-7.558, 1.461, 5.932], [-10.062, 1.475, 5.928], [-8.815, 3.651, 5.937], [-3.764, 2.18, 6.379], [-2.53, 4.363, 6.384], [-1.274, 2.162, 6.42], [-11.322, 2.192, 6.418], [-7.556, 0.011, 6.437], [-5.024, 4.335, 6.424], [-12.592, 4.338, 6.425], [-6.293, 2.157, 6.441], [-10.076, 0.028, 6.455], [-8.809, 2.214, 6.472], [-3.75, 2.182, 7.889], [-2.531, 4.36, 7.899], [-11.33, 2.195, 7.933], [-7.55, 0.002, 7.963], [-1.284, 2.139, 7.979], [-5.01, 4.322, 7.985], [-0.015, 4.321, 7.976], [-6.276, 2.138, 8.0], [-10.088, 0.053, 8.032], [-8.812, 2.236, 8.058], [-3.768, 0.771, 8.44], [-2.515, 2.956, 8.455], [-4.983, 2.801, 8.472], [-0.008, 2.8, 8.47], [-1.295, 0.615, 8.48], [-11.383, 0.778, 8.475], [-6.281, 0.62, 8.51], [-7.497, 2.946, 8.52], [-8.816, 0.794, 8.553], [-10.098, 2.989, 8.586], [-3.838, 1.175, 9.877], [-11.659, 1.111, 9.889], [-4.795, 2.323, 9.912], [-2.425, 3.344, 9.918], [-12.563, 2.274, 9.894], [-7.21, 3.235, 9.944], [-1.434, 0.147, 9.934], [-6.288, 0.142, 9.966], [-8.803, 0.921, 9.975], [-10.198, 3.177, 10.066], [-1.974, 1.731, 10.963], [-12.11, 3.857, 10.955], [-4.272, 3.934, 11.001], [-6.417, 1.786, 11.066], [-8.644, 3.934, 11.163], [-10.245, 1.652, 11.119], [-4.109, 1.676, 12.718], [-2.036, 3.944, 12.722], [-12.534, 1.788, 12.748], [-6.28, 3.982, 12.812], [-8.295, 1.706, 12.85], [-10.484, 4.122, 12.9], [-4.128, 3.884, 14.116], [-2.045, 1.763, 14.032], [-12.579, 3.982, 14.148], [-6.186, 1.796, 14.06], [-10.438, 1.913, 14.093], [-8.342, 3.947, 14.226], [-2.027, 3.953, 15.576], [-10.477, 4.086, 15.575], [-6.253, 3.975, 15.603], [-4.104, 1.665, 15.591], [-12.548, 1.81, 15.581], [-8.319, 1.784, 15.6], [-12.521, 4.01, 17.111], [-8.384, 4.0, 17.101], [-4.124, 3.85, 17.031], [-2.013, 1.761, 17.064], [-10.45, 1.866, 17.078], [-6.238, 1.766, 17.047], [-12.501, 1.853, 18.575], [-8.362, 1.844, 18.528], [-4.116, 1.599, 18.492], [-2.034, 3.94, 18.551], [-10.465, 4.069, 18.636], [-6.25, 3.947, 18.492]]}}], "notes_on_the_results": {"notes": ["the search could add or remove atoms at the chemical potentials given, as if from a reservoir, and the interface energy includes what that gained; had the two crystals been their only source, with pure elements left over, the same cells would give 2.36 J/m², or less if those elements reacted in turn"]}, "run_times": ["structure search with the learned potential PET-MAD, 2 runs (152 to 254 atoms): 1,086 to 1,713 s each on 16 vCPUs (AMD EPYC).", "r²SCAN relaxation in our DFT code (254 atoms): 782 s on 16 vCPUs (Intel Xeon).", "r²SCAN single point in our DFT code (254 atoms): 1,330 s on 16 vCPUs (Intel Xeon)."]}